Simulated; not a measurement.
{"formula": "SrNp2N4", "space_group": "I4_1/amd", "property": "magnetic ground state among collinear orders", "method": {"name": "r²SCAN", "program": "dft", "known_error": "On compounds of Ce, Yb and the actinides in our tests, it told rightly whether a magnet has a net moment or is an antiferromagnet in 29 of 41, and gave moments to 30 of 43 that have no magnetic order."}, "notes": ["The moments are spins alone, and a site's is that within a sphere whose radius is about 0.4 of its atom's shortest bond.", "The values with spin–orbit coupling rest on a further run, with no atom moved and the spins started along c. All the others leave it out. A small change in an actinide's spin doesn't show that the coupling matters little.", "A partly filled 5f shell has several states in r²SCAN, and a calculation can end in one that is up to 0.1 eV per atom above the lowest, with another gap and another ranking of the magnetic orders. An order of the 5f electrons can distort a crystal far more here than it really does: in our tests it strained a cubic one by 3.5%.", "The moments on neptunium are the spins alone, without the orbital moment, which opposes the spin and is usually as large or larger. The real moments on neptunium, and their order, may be quite different, or they may vanish.", "The fillings of the 5f orbitals in these states weren't compared, so some of the difference between them may not be a coupling of the spins.", "r²SCAN puts the filled 5f levels of neptunium too high and the empty ones too low, so the real gap may be much wider than r²SCAN's."], "caution": "Some of these results are doubtful; see the notes after them.", "structure": {"origin_choice": 2, "cell": {"a": 7.198, "c": 9.552}, "sites": [["Sr", "4a", 0, 0.75, 0.125], ["Np", "8d", 0, 0, 0.5], ["N", "16h", 0, 0.0288, 0.2896]], "relaxed_in": "r²SCAN", "starting_structure": "a guess, made by putting other elements into another crystal's structure, and relaxing or resizing it with learned potentials"}, "values": {"magnetic_order": "ferromagnetic", "kind_of_order_is_decided_in_this_method": true, "net_moment_μB_per_formula_unit": 4.0, "magnetisation_T": 0.38, "site_moments_μB": {"Np": 1.77, "N": -0.13}, "with_spin_orbit": {"sizes_of_spin_moments_μB": {"Np": 1.67}, "net_spin_moment_μB_per_formula_unit": 3.85}, "without_it_on_the_same_k_points": {"sizes_of_spin_moments_μB": {"Np": 1.77}, "net_spin_moment_μB_per_formula_unit": 4.0}, "list_of_orders_from_another_structure_or_filling": [{"order": "parallel spins", "energy_meV_per_magnetic_atom": 0}, {"order": "spins opposed in 1/4 of the Np–Np pairs at 3.49 Å and half at 6.05 Å", "energy_meV_per_magnetic_atom": 59}, {"order": "spins opposed in 1/3 of the Np–Np pairs at 3.49 Å and 2/3 at 6.05 Å", "energy_meV_per_magnetic_atom": 71}, {"order": "spins opposed in 2/3 of the Np–Np pairs at 3.49 Å and 1/3 at 6.05 Å", "energy_meV_per_magnetic_atom": 95}]}, "ground_state": {"method": "r²SCAN", "program": "dft", "energy_above_hull_meV_per_atom": 0}, "notes_on_the_results": {"notes": ["By their coarse meshes of k-points, the list's energies can be several meV off.", "The runs in the list of orders had another structure, spin state or filling of the orbitals than the ground state, so their energies don't measure the coupling of its spins.", "The crystal's relaxation began in space group Fd-3m with 14 atoms in the primitive cell, and didn't keep that symmetry.", "This is the lowest state found from 14 collinear starts. The list's distances and energies, per Np, are from rougher runs with fewer k-points, on the structure to which parallel spins first relaxed. With the two compared states relaxed and with the full k-points, the best other state (spins opposed in 2/3 of the pairs at 3.49 Å and 2/3 at 6.05 Å) lies 23 meV per Np higher. The list leaves out further states, from +170 up. In the list, the states at 0, +59 and +71 are metals.", "Parallel spins gain 55 meV per Np on leaving the crystal's symmetry, under which the electrons share a degenerate level's orbitals equally. That comes from filling some of those orbitals rather than others, together with the distortion, and mostly from the filling if the atoms hardly move.", "Spin–orbit coupling, which the search of orders leaves out, splits an f shell's levels by itself, so the real crystal may gain nothing by distorting."]}}